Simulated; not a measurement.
{"formula": "NaPu2F6", "space_group": "I4/mmm", "property": "orbital make-up of the electronic states", "method": {"name": "r²SCAN+U (U = 1 eV on Pu), with Löwdin's projections of the states", "program": "dft", "known_error": "We haven't tested it with a U on an f shell, and without a U another choice of orbitals often changes a share by 10 to 60% of itself, and typically moves a centre by 0.1 eV, or by 0.3 for an early metal's d and 0.7 for a metal's p."}, "notes": ["The DFT code projects the states on free atoms' orbitals, made orthogonal by Löwdin's method, and our own script averages over energy, so counts and shares are approximate.", "A shell's centre is the mean energy of the middle 80% of its filled states, over all its element's atoms, and its marks are the means around their 10% and 90% points. Its count includes its share of the bonds, so a formally empty shell has one too.", "What a shell has below the lowest energy that is counted, as in the 2s bands of N, O and F, is left out, so its count can be short.", "Energies are from the Fermi level, and states are counted down to −12 eV. A shell may have gaps between its marks, so its centre is a mean and needn't be a level. Weight in a distant band can pull a mark far out, and the centre too.", "The U lowers the filled states of the shell that it acts on and raises the empty ones, so these figures depend on its size.", "In reality the 5f states of Pu are much changed by spin–orbit coupling and by correlation, which are left out, so their figures are only a rough guide.", "Densities of states are of both spins, and are converged to about 5%, except beside narrow peaks and in dips. Those at the Fermi level are averaged over about 0.1 eV, so beside a steep edge they take in its tail.", "The rest of the states lies in shells that aren't named, such as most elements' outer s, or in no orbital, as between the atoms. Most metals' empty p shells aren't projected on, so their neighbours' counts and shares take in part of that weight.", "The d shell of Pu is wide enough to take in part of the neighbours' states, so its weight in the filled states and at the Fermi level can be too high.", "The remaining notes are on the crystal's structure and ground state.", "The ground state's moments on plutonium are the spins alone, without the orbital moments that spin–orbit coupling brings. The real moments on plutonium, and their order, may be quite different, and in many such metals they vanish.", "r²SCAN+U can choose the wrong magnetic order, or give one to a crystal that really has none."], "caution": "The crystal's structure or ground state is in some doubt; see the notes after the results.", "values": {"filled_shells": {"Pu 6d": {"electrons_per_atom": 0.8, "centre_eV": -8.34, "lower_mark_eV": -9.1, "upper_mark_eV": -6.8}, "Pu 5f": {"electrons_per_atom": 5.6, "centre_eV": -1.42, "lower_mark_eV": -2.6, "upper_mark_eV": -0.6}, "F 2p": {"electrons_per_atom": 5.5, "centre_eV": -7.72, "lower_mark_eV": -8.8, "upper_mark_eV": -6.8}}, "states_at_the_fermi_level_per_eV_per_atom": 0.63, "mean_states_per_eV_per_atom_in_ranges_from_the_fermi_level": {"−1.5 to 0 eV": 0.4, "−0.3 to 0 eV": 0.36, "0 to 0.3 eV": 0.38, "0 to 1.5 eV": 0.28}, "shares_at_the_fermi_level_percent": {"Pu 5f": 96, "F 2p": 2, "Pu 6d": 1, "the rest": 1}, "states_at_the_fermi_level_per_eV_per_atom_of_its_element": {"Pu 6d": 0.041, "Pu 5f": 2.73, "F 2p": 0.017}}, "structure": {"cell": {"a": 4.038, "c": 17.027}, "sites": [["Na", "2a", 0, 0, 0], ["Pu", "4e", 0, 0, 0.3422], ["F", "4d", 0, 0.5, 0.25], ["F", "8g", 0, 0.5, 0.0837]], "relaxed_in": "r²SCAN+U (U = 1 eV on Pu)", "starting_structure": "a calculated one from the Alexandria database"}, "ground_state": {"method": "r²SCAN+U", "program": "dft", "energy_above_hull_meV_per_atom": 37, "magnetic_order": "antiferromagnetic", "kind_of_order_is_decided_in_this_method": false}, "notes_on_the_results": {"notes": ["Within 1.5 eV of the Fermi level the density of states, per eV and atom and averaged over about 0.1 eV, is highest (1.46) at −1.05 eV. It stays above half of that from −1.18 to −0.88 eV. Unaveraged, it is under 0.002, as in a gap or a very light band, from about −0.77 to −0.22 eV.", "The remaining notes are on the crystal's structure and ground state.", "The lowest calculated mixture of competing phases rests on the fitted energy of Pu, with which that metal's compounds can be off by 1 eV for each of its atoms. Alloys and other metal-rich compounds of Pu are left out in r²SCAN+U, and one of them might lower the mixture.", "The magnetic order is undecided, since the lowest states are too close to rank with confidence.", "An order of the f orbitals strains the crystal by up to 0.7% and shifts atoms by up to 0.02 Å, which is averaged out in the structure that is given.", "The electrons with a U may settle in several states, and this is the lowest that a search found in this cell.", "The crystal comes out as a metal with its U, which suits insulators: a U favours moments, and an order of charges or orbitals that would open a gap can be missed.", "Spin–orbit coupling takes the ground state's density of states at the Fermi level from 0.63 to 0.77 per eV per atom."]}, "run_times": {"this_property": ["r²SCAN+U single point with density of states (18 atoms, 243 k-points, 1,024-point k-mesh for the density of states, spin-polarised): 2.1 min on 16 vCPUs (AMD EPYC)."]}}